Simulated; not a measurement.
{"formula": "W4MoCr", "space_group": "P4/mmm", "property": "plasma frequency and Fermi velocity", "method": {"name": "r²SCAN", "program": "The DFT code and BoltzTraP2 26.3.1", "known_error": "In our tests on 28 metals, its plasma frequencies missed the measured ones by 13% in the median and were mostly too high, most of all in the magnets Fe and FeSn, at 1.7 and 2.6 times the measured."}, "notes": ["BoltzTraP2 interpolated the bands from 9944 irreducible k-points. The sums over the Fermi surface are at 300 K, without spin–orbit coupling. The plasma frequency is Drude's, unscreened. All electrons are taken to have one mean free path λ, which isn't calculated. Correlations that make electrons heavier are left out.", "The remaining notes are on the crystal's structure and ground state.", "r²SCAN puts the magnetic metals Cr, Fe and Co too low in energy beside many of their compounds, so one that has been made can seem unstable, most of all where that element is among its competing phases."], "values": {"plasma_frequency_eV": 6.55, "rms_fermi_velocity_1e5_m_per_s": 7.22, "resistivity_times_mean_free_path_1e-16_ohm_m2": 8.71, "lowest_plasma_frequency_eV": 6.53, "highest_plasma_frequency_eV": 6.56, "resistivity_times_mean_free_path_along_best_axis_1e-16_ohm_m2": 8.41, "resistivity_times_mean_free_path_along_worst_axis_1e-16_ohm_m2": 8.88}, "structure": {"cell": {"a": 3.119, "c": 9.347}, "sites": [["W", "2g", 0, 0, 0.3415], ["W", "2h", 0.5, 0.5, 0.1704], ["Mo", "1a", 0, 0, 0], ["Cr", "1d", 0.5, 0.5, 0.5]], "relaxed_in": "r²SCAN", "starting_structure": "a calculated one from the Alexandria database"}, "ground_state": {"method": "r²SCAN", "program": "dft", "energy_above_hull_meV_per_atom": 86, "magnetic_order": "none"}, "notes_on_the_results": {"notes": ["The plasma frequency is 6.56 eV in the ab plane and 6.53 along c, with a root mean square of 6.55. On their own k-mesh, these sums have 0.48 states per eV and atom at the Fermi level.", "The resistivity times λ is 8.88 × 10⁻¹⁶ Ω m² in the ab plane and 8.41 along c, with a harmonic mean of 8.71."]}, "run_times": {"this_property": ["r²SCAN single point with band energies, 7 runs (6 atoms, 486 k-points): from 13 s (bands at 90 k-points) to 26 s (bands at 320 k-points) on 4 vCPUs (AMD EPYC), summing to 2.5 min.", "r²SCAN single point with band energies, 11 runs (6 atoms, 486 k-points): from 9 s (bands at 528 k-points) to 18 s (bands at 1,657 k-points) on 16 vCPUs (AMD EPYC), summing to 2.6 min.", "BoltzTraP2, band interpolation and Boltzmann transport, 4 runs (6 atoms): from 10 s (5 bands, 90 irreducible k-points) to 28 s (6 bands, 1,360 irreducible k-points) on 4 vCPUs (AMD EPYC), summing to 66 s.", "BoltzTraP2, band interpolation and Boltzmann transport, 2 runs (6 atoms, 6 bands): 73 s (3,641 irreducible k-points) and 9.0 min (9,944 irreducible k-points) on 32 vCPUs (AMD EPYC).", "Together these used 6.4 vCPU-hours."]}}